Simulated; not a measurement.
{"formula": "Rb3SbO3Se", "space_group": "R3c", "property": "relaxed structure and formation energy", "method": {"name": "r²SCAN+rVV10", "program": "dft"}, "notes": ["A learned potential took the relaxation's first steps, and DFT finished it. No distortion of lower symmetry was looked for, except any that an order of spins or orbitals brings, so the crystal may be unstable against one.", "The values with spin–orbit coupling rest on a further run, with no atom moved. All the others leave it out.", "The hull is built from a list of measured and predicted phases of these elements, in the same method. Most of those were relaxed by a learned potential and then loosely by DFT, which in a few left the potential's cell as it was.", "Our list of phases has no other structure of this formula, so none was compared.", "The gap in r²SCAN+rVV10 is typically 20 to 30% too narrow, by our tests."], "structure": {"cell": {"a": 10.505, "c": 12.83}, "sites": [["Rb", "18b", 0.0286, 0.4208, 0], ["Sb", "6a", 0, 0, 0.4998], ["O", "18b", 0.1886, 0.0508, 0.9501], ["Se", "6a", 0, 0, 0.1933]], "relaxed_in": "r²SCAN+rVV10", "before_relaxation": {"source": "a calculated one, made by putting other elements into a structure from the Materials Project or the Crystallography Open Database and relaxing it with the learned potential PET-OMat", "space_group": "R3c", "cell": {"a": 10.787, "c": 13.81}, "sites": [["Rb", "18b", 0.0427, 0.4204, 0], ["Sb", "6a", 0, 0, 0.4948], ["O", "18b", 0.18, 0.0338, 0.9449], ["Se", "6a", 0, 0, 0.1779]]}}, "values": {"formation_energy_eV_per_atom": -1.531, "energy_above_hull_meV_per_atom": 68, "cohesive_energy_eV_per_atom": 3.6, "band_gap_eV": 2.88, "gap_is_direct": false, "least_direct_gap_eV": 2.94, "density_g_per_cm3": 4.1, "volume_Å3_per_atom": 25.55, "magnetic_order": "none", "formation_energy_with_spin_orbit_eV_per_atom": -1.528, "band_gap_with_spin_orbit_eV": 2.82, "least_direct_gap_with_spin_orbit_eV": 2.87, "dimensions_of_bonding": 3, "is_polar": true, "nearest_neighbours_Å": {"Sb–O": 1.89, "Sb–Se": 2.48, "Rb–O": 2.73}, "neighbours": {"Rb": "4 O (3 at 2.73 to 3.09 and 1 at 3.50 Å) and 2 Se at 3.45 Å [1 more O at 4.00 Å]", "Sb": "3 O at 1.89 Å and 1 Se at 2.48 Å [SbO₃Se tetrahedron]", "O": "1 Sb at 1.89 Å and 4 Rb (3 at 2.73 to 3.09 and 1 at 3.50 Å)", "Se": "1 Sb at 2.48 Å and 6 Rb at 3.45 Å"}, "shortest_distances_of_other_pairs_Å": {"Rb–Sb": 3.64, "Rb–Rb": 3.75}, "lowest_mixture_of_other_formulas": [{"formula": "RbSbO3", "space_group": "R-3", "share_of_atoms": 0.625, "formation_energy_eV_per_atom": -1.8, "structure_is_by_analogy": true}, {"formula": "Rb2Se", "space_group": "Pnma", "share_of_atoms": 0.375, "formation_energy_eV_per_atom": -1.264, "structure_is_by_analogy": true}], "energy_above_that_mixture_meV_per_atom": 68}, "notes_on_the_results": {"notes": ["The formation energy is relative to bcc Rb, rhombohedral Sb, O₂ molecules and trigonal Se.", "The Rb₂Se in the mixture lies 3 meV per atom below a measured form, which is in space group Fm-3m (COD 1535077).", "No moments survive from a start with parallel spins.", "The band gap is indirect, from the zone-boundary point k = (0.5, 0.5, 0) to Γ. The least direct gap lies at Γ. Here k is in the reciprocal axes of the conventional cell."], "on_the_method": {"known_error": "On compounds with a large volume per atom in our tests, it missed measured formation enthalpies by 0.06 eV per atom and volumes by 1.7% on average. Its competing phases and elements may have used any of our builds. Put on one zero, their energies agreed within 0.13 meV per atom in nine of ten, but about one magnetic run in fifty ended in another state."}}, "run_times": {"relaxation_and_ground_state": ["The learned potential PET-MAD, first guess at the structure, which DFT may not use (16 atoms): 12 s on 4 vCPUs (Intel Xeon).", "r²SCAN+rVV10 single point, 3 runs (16 atoms): from 15 s (3×3×3 k-mesh) to 34 s (3×3×3 k-mesh, spin-polarised) on 4 vCPUs (Intel Xeon), summing to 72 s.", "r²SCAN+rVV10 relaxation (16 atoms, 3×3×3 k-mesh, 6 steps): 23 s on 16 vCPUs (Intel Xeon).", "r²SCAN+rVV10 single point with band energies (16 atoms, 3×3×3 k-mesh, bands at 23 k-points): 11 s on 16 vCPUs (Intel Xeon).", "r²SCAN+rVV10 single point with band energies (16 atoms, 3×3×3 k-mesh, bands at 8 k-points): 20 s on 4 vCPUs (Intel Xeon).", "r²SCAN+rVV10+SOC single point with band energies (16 atoms, 3×3×3 k-mesh, bands at 10 k-points): 19 s on 16 vCPUs (Intel Xeon).", "Together these used 21 vCPU-minutes."]}}